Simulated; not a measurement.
{"formula": "RbTl4Br5", "space_group": "Immm", "property": "Bader charges", "method": {"name": "r²SCAN+rVV10, with Bader's analysis of the density", "program": "our DFT code", "known_error": "In our tests on over 100 crystals, our DFT code's and VASP's mean charges of an element differed by 0.01 e in the median, and by about 0.3 e at most, in perchlorates, where our DFT code's match a calculation with all the electrons."}, "notes": ["Sites are numbered by element in the order of the structure's list, and are given only where an element's atoms differ by 0.05 e or more.", "A Bader charge is not an oxidation state: in a salt it's usually smaller, and in an alloy it also counts how the atoms share the space.", "Our own script averages the atoms' charges, and gives any maximum of the density on a bond between two like atoms of a non-metal or metalloid to those atoms.", "The values leave out spin–orbit coupling.", "The remaining notes are on the crystal's structure and ground state.", "Without spin–orbit coupling, the gap in r²SCAN+rVV10 of a halide of Tl or Pb is typically about 10% too narrow.", "With spin–orbit coupling a gap in r²SCAN+rVV10 is usually too narrow, so it needn't be nearer the real one than the gap without."], "structure": {"cell": {"a": 4.703, "b": 6.643, "c": 23.504}, "sites": [["Rb", "2a", 0, 0, 0], ["Tl", "4i", 0, 0, 0.2022], ["Tl", "4i", 0, 0, 0.3995], ["Br", "2d", 0.5, 0, 0.5], ["Br", "4j", 0.5, 0, 0.1036], ["Br", "4j", 0.5, 0, 0.3015]], "relaxed_in": "r²SCAN+rVV10", "starting_structure": "a calculated one from the Alexandria database"}, "values": {"mean_charges_e": {"Rb": 0.83, "Tl": 0.67, "Br": -0.7}, "charges_of_unlike_sites_e": {"Br1": -0.72, "Br2": -0.72, "Br3": -0.67}, "mean_basin_volumes_Å3": {"Rb": 28.6, "Tl": 33.3, "Br": 41.0}}, "ground_state": {"method": "r²SCAN+rVV10", "program": "our DFT code", "energy_above_hull_meV_per_atom": 29, "magnetic_order": "none"}, "run_times": {"this_property": ["Our DFT code, r²SCAN+rVV10 single point with Bader charges (10 atoms, 120 k-points): 47 s on 4 vCPUs (Intel Xeon)."]}}